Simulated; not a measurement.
{"formula": "BaMnO3", "space_group": "P6_3mc", "property": "cell", "units": {"volume": "Å³ per atom", "a": "Å", "c": "Å"}, "notes": ["A calculated cell leaves out zero-point and thermal expansion, unless its method names them.", "The starting structure is a calculated one from the Materials Project, with 10 atoms in the primitive cell.", "The ground states with a U are in r²SCAN+U (U = 1.7 eV on Mn) and PBE+U (U = 3.9 eV on Mn).", "Each ground state has the lowest of a few collinear magnetic orders, which needn't be the real crystal's.", "A method without structure_from relaxed the crystal itself. Its time sums all of its runs on this crystal, with any search of magnetic orders. A method with structure_from starts from that ground state, whose runs its time leaves out, and so does one with relaxed_again_from, which then relaxes the crystal by its own method. Runs on elements and free atoms, which many crystals share, are mostly left out too. Machines differ, so like runs' times can differ severalfold. K-points are counted before symmetry."], "calculated": {"the local density approximation": [{"method": "LDA", "program": "our DFT code", "values": {"volume": 12.56}, "magnetic_order": "antiferromagnetic", "vCPU_hours": 0.92, "longest_run": "Our DFT code, LDA single point (20 atoms, 108 k-points, spin-polarised, light settings): 29 s on 4 vCPUs (Intel Xeon)"}], "GGAs": [{"method": "AM05", "program": "VASP 6.6.1", "values": {"volume": 13.22}, "magnetic_order": "antiferromagnetic"}, {"method": "BLYP", "program": "our DFT code", "values": {"volume": 14.64, "a": 5.861, "c": 4.921}, "magnetic_order": "antiferromagnetic", "vCPU_hours": 0.71, "longest_run": "Our DFT code, BLYP single point with band energies (20 atoms, 144 k-points, bands at 72 k-points, spin-polarised): 29 s on 16 vCPUs (AMD EPYC)"}, {"method": "PBE", "program": "VASP 6.6.1", "values": {"volume": 13.86, "a": 5.757, "c": 4.83}, "magnetic_order": "antiferromagnetic"}, {"method": "PBE", "program": "our DFT code", "values": {"volume": 13.83, "a": 5.753, "c": 4.825}, "magnetic_order": "antiferromagnetic", "vCPU_hours": 1.4, "longest_run": "Our DFT code, PBE relaxation (20 atoms, 32 k-points, spin-polarised, 8 steps): 36 s on 16 vCPUs (AMD EPYC)"}, {"method": "PBEsol", "program": "our DFT code", "values": {"volume": 13.07}, "magnetic_order": "antiferromagnetic", "vCPU_hours": 1.4, "longest_run": "Our DFT code, PBEsol single point (20 atoms, 108 k-points, spin-polarised, light settings): 31 s on 4 vCPUs (Intel Xeon)"}, {"method": "PBEsol", "program": "VASP 6.6.1", "values": {"volume": 13.09}, "magnetic_order": "antiferromagnetic"}, {"method": "revPBE", "program": "our DFT code", "values": {"volume": 14.37, "a": 5.825, "c": 4.891}, "magnetic_order": "antiferromagnetic", "vCPU_hours": 1.2, "longest_run": "Our DFT code, revPBE single point with band energies (20 atoms, 144 k-points, bands at 72 k-points, spin-polarised): 1.9 min on 16 vCPUs (Intel Xeon)"}, {"method": "RPBE", "program": "our DFT code", "values": {"volume": 14.57, "a": 5.851, "c": 4.913}, "magnetic_order": "antiferromagnetic", "vCPU_hours": 0.78, "longest_run": "Our DFT code, RPBE single point with band energies (20 atoms, 144 k-points, bands at 72 k-points, spin-polarised): 46 s on 16 vCPUs (AMD EPYC)"}], "GGAs with dispersion forces": [{"method": "BEEF-vdW", "program": "VASP 6.6.1", "values": {"volume": 14.08, "a": 5.785, "c": 4.856}, "magnetic_order": "antiferromagnetic"}, {"method": "optB86b-vdW", "program": "VASP 6.6.1", "values": {"volume": 13.32}, "magnetic_order": "antiferromagnetic"}, {"method": "optB88-vdW", "program": "VASP 6.6.1", "values": {"volume": 13.52}, "magnetic_order": "antiferromagnetic"}, {"method": "PBE+D3", "program": "our DFT code", "values": {"volume": 13.46}, "magnetic_order": "antiferromagnetic", "vCPU_hours": 0.98, "longest_run": "Our DFT code, PBE+D3 single point (20 atoms, 108 k-points, spin-polarised, light settings): 40 s on 4 vCPUs (Intel Xeon)"}, {"method": "rev-vdW-DF2", "program": "VASP 6.6.1", "values": {"volume": 13.37}, "magnetic_order": "antiferromagnetic"}, {"method": "revPBE+D3", "program": "our DFT code", "values": {"volume": 13.58}, "magnetic_order": "antiferromagnetic", "vCPU_hours": 0.96, "longest_run": "Our DFT code, revPBE+D3 single point with band energies (20 atoms, 144 k-points, bands at 28 k-points, spin-polarised): 40 s on 16 vCPUs (AMD EPYC)"}, {"method": "rVV10", "program": "VASP 6.6.1", "values": {"volume": 13.77}, "magnetic_order": "antiferromagnetic"}, {"method": "vdW-DF-cx", "program": "VASP 6.6.1", "values": {"volume": 13.15}, "magnetic_order": "antiferromagnetic"}, {"method": "vdW-DF2", "program": "VASP 6.6.1", "values": {"volume": 14.57, "a": 5.854, "c": 4.91}, "magnetic_order": "antiferromagnetic", "notes_on_the_results": {"notes": ["Its relaxed structure has space group P6_3/mmc, to within 0.1 Å."]}}, {"method": "vdW-DF3-opt2", "program": "VASP 6.6.1", "values": {"volume": 13.28}, "magnetic_order": "antiferromagnetic"}], "meta-GGAs": [{"method": "LAK", "program": "VASP 6.6.1", "values": {"volume": 14.04, "a": 5.774, "c": 4.864}, "magnetic_order": "antiferromagnetic", "notes_on_the_results": {"notes": ["Its relaxed structure has space group P6_3/mmc, to within 0.1 Å."]}}, {"method": "MS2", "program": "VASP 6.6.1", "values": {"volume": 13.48}, "magnetic_order": "antiferromagnetic"}, {"method": "revTPSS", "program": "VASP 6.6.1", "values": {"volume": 13.42}, "magnetic_order": "antiferromagnetic"}, {"method": "r²SCAN", "program": "our DFT code", "values": {"volume": 13.58}, "magnetic_order": "antiferromagnetic", "vCPU_hours": 0.64, "longest_run": "Our DFT code, r²SCAN single point with band energies (20 atoms, 144 k-points, bands at 72 k-points, spin-polarised): 53 s on 16 vCPUs (Intel Xeon)"}, {"method": "r²SCAN", "program": "VASP 6.6.1", "values": {"volume": 13.6}, "magnetic_order": "antiferromagnetic"}, {"method": "r²SCAN", "program": "ABINIT 10.8.3", "values": {"volume": 13.74}, "magnetic_order": "antiferromagnetic"}, {"method": "r²SCAN+D3", "program": "our DFT code", "values": {"volume": 13.42}, "magnetic_order": "antiferromagnetic", "vCPU_hours": 0.55, "longest_run": "Our DFT code, r²SCAN+D3 relaxation (20 atoms, 36 k-points, spin-polarised, 7 steps): 24 s on 16 vCPUs (Intel Xeon)"}, {"method": "r²SCAN+D4", "program": "our DFT code", "values": {"volume": 13.46}, "magnetic_order": "antiferromagnetic", "vCPU_hours": 0.68, "longest_run": "Our DFT code, r²SCAN+D4 single point with band energies (20 atoms, 144 k-points, bands at 72 k-points, spin-polarised): 33 s on 16 vCPUs (AMD EPYC)"}, {"method": "r²SCAN+rVV10", "program": "our DFT code", "values": {"volume": 13.35}, "magnetic_order": "antiferromagnetic", "vCPU_hours": 0.67, "longest_run": "Our DFT code, r²SCAN+rVV10 single point with band energies (20 atoms, 144 k-points, bands at 72 k-points, spin-polarised): 42 s on 16 vCPUs (Intel Xeon)"}, {"method": "SCAN", "program": "VASP 6.6.1", "values": {"volume": 13.5}, "magnetic_order": "antiferromagnetic"}], "functionals with a Hubbard U": [{"method": "PBE+U", "program": "our DFT code", "values": {"volume": 14.33, "a": 5.775, "c": 4.96}, "magnetic_order": "antiferromagnetic", "vCPU_hours": 0.49, "longest_run": "Our DFT code, PBE+U single point with band energies (20 atoms, 144 k-points, bands at 72 k-points, spin-polarised): 21 s on 16 vCPUs (AMD EPYC)"}, {"method": "r²SCAN+U", "program": "our DFT code", "values": {"volume": 13.69}, "magnetic_order": "antiferromagnetic", "vCPU_hours": 0.66, "longest_run": "Our DFT code, r²SCAN+U single point with band energies (20 atoms, 144 k-points, bands at 72 k-points, spin-polarised): 28 s on 16 vCPUs (AMD EPYC)"}], "hybrid functionals": [{"method": "B3LYP", "program": "our DFT code", "values": {"volume": 14.14}, "magnetic_order": "antiferromagnetic", "vCPU_hours": 6.0, "longest_run": "Our DFT code, B3LYP single point (20 atoms, 32 k-points, spin-polarised): 2.5 min on 16 vCPUs (AMD EPYC)"}, {"method": "HSE06", "program": "our DFT code", "values": {"volume": 13.63}, "magnetic_order": "antiferromagnetic", "vCPU_hours": 5.6, "longest_run": "Our DFT code, HSE06 single point (20 atoms, 32 k-points, spin-polarised): 2.6 min on 16 vCPUs (AMD EPYC)"}, {"method": "HSE06+D3", "program": "our DFT code", "values": {"volume": 13.18}, "magnetic_order": "antiferromagnetic", "vCPU_hours": 6.7, "longest_run": "Our DFT code, HSE06+D3 single point (20 atoms, 32 k-points, spin-polarised): 2.9 min on 16 vCPUs (AMD EPYC)"}, {"method": "HSEsol", "program": "our DFT code", "values": {"volume": 13.14}, "magnetic_order": "antiferromagnetic", "vCPU_hours": 15, "longest_run": "Our DFT code, HSEsol relaxation (20 atoms, 32 k-points, spin-polarised, 6 steps): 12 min on 16 vCPUs (Intel Xeon)"}, {"method": "PBE0", "program": "our DFT code", "values": {"volume": 13.61}, "magnetic_order": "antiferromagnetic", "vCPU_hours": 6.7, "longest_run": "Our DFT code, PBE0 single point (20 atoms, 32 k-points, spin-polarised): 4.7 min on 16 vCPUs (Intel Xeon)"}, {"method": "r²SCAN0", "program": "our DFT code", "values": {"volume": 13.48}, "magnetic_order": "antiferromagnetic", "vCPU_hours": 7.7, "longest_run": "Our DFT code, r²SCAN0 single point (20 atoms, 32 k-points, spin-polarised): 4.5 min on 16 vCPUs (Intel Xeon)"}, {"method": "r²SCANh", "program": "our DFT code", "values": {"volume": 13.55}, "magnetic_order": "antiferromagnetic", "vCPU_hours": 5.7, "longest_run": "Our DFT code, r²SCANh single point (20 atoms, 32 k-points, spin-polarised): 3.5 min on 16 vCPUs (AMD EPYC)"}]}, "without_a_value": [{"methods": ["r²SCAN-L in VASP"], "why": "Our set-up doesn't run it."}, {"methods": ["OFR2 in VASP"], "why": "Our set-up doesn't run it."}], "notes_on_the_results": {"notes_on_several_methods": [{"methods": ["LDA", "AM05", "PBEsol", "optB86b-vdW", "optB88-vdW", "PBE+D3", "rev-vdW-DF2", "revPBE+D3", "rVV10", "vdW-DF-cx", "vdW-DF3-opt2", "MS2", "revTPSS", "r²SCAN", "r²SCAN+D3", "r²SCAN+D4", "r²SCAN+rVV10", "SCAN", "r²SCAN+U", "B3LYP", "HSE06", "HSE06+D3", "HSEsol", "PBE0", "r²SCAN0", "r²SCANh"], "note": "Its relaxed structure has space group P6_3/mmc."}]}}